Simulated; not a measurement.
{"material": "VRh₃ on AlN(000-1)", "family": "contacts to nitride semiconductors", "design": {"semiconductor": "AlN", "face": "(000-1)", "contact": "VRh3"}, "name": "VRh₃ on AlN(000-1)", "semiconductor": "AlN", "semiconductor_face": "(000-1)", "contact": "VRh3", "contact_structure": "relaxed from COD 1523066", "contact_space_group": "Pm-3m", "spin": "none, so any magnetic order is left out", "terminating_element": null, "segregated_element": null, "method": "Periodic cells of alternating semiconductor and contact, each with two interfaces and its own orientation of the contact, which takes the strain. The learned potential PET-MAD chose each cell's endings and arrangement. Our DFT code then relaxed all but the semiconductor's middle in r²SCAN (PAW, 480 eV). A barrier joins r²SCAN's Fermi level to the bulk's HSE06 band edges through the electrostatic potential in that middle, with spin–orbit coupling in the valence edge. It is the named face's, and the interface energy is the mean of that face's and the opposite one's. The interface energy is against the bulk semiconductor and the strained contact, whose strain energy is the learned potential's, at the chemical potentials given, which are in the middle of any range that is left free, and against the pure element for any added atoms. That with no reservoir has each cell at the potentials that favour it least, of those that the two crystals allow. A relaxation has settled once its forces are under 0.12 eV/Å and the next step promises under 0.03 eV, or once they are under 0.35 eV/Å and two steps have gained under 0.03 eV.", "check_against_measurements": {"summary": "This method failed its comparison with measurements on such contacts. Against published electron barriers of 13 contacts on GaN and AlN, it was 1.16 eV off (root mean square), though studies of n-type and p-type layers differ by more than that among themselves. Within one study, the difference between two contacts was 1.00 eV off, which is worse than the 0.42 eV of predicting none. AlGaN₂, BN, most compounds and interface energies are unchecked. That comparison came before the search was made to favour stoichiometric faces, and a rerun of most of its cases was still worse than predicting none. The calculated gaps of GaN and AlN are 3.15 and 5.61 eV, against a measured 3.43 (Liu et al., MRS Proceedings) and 6.02 (Physical Review B 82, 075208, 2010). So these values are this method's, and aren't known to be a real contact's.", "properties": {}}, "notes": ["on this polar face the barrier is rough, as the potential's slope in the semiconductor's middle is followed in a straight line to the face", "every interface is clean and at 0 K; the search lets the outer 3 to 4 Å of each crystal mix, which for a reactive metal can take up most or all of the contact, as that may be only 11 Å thick", "the search is short and can miss the lowest arrangement, and the barriers have no image lowering or band bending", "the k-mesh is shifted to leave out the zone's centre, so states at a band's very edge aren't sampled; a negative barrier means that the Fermi level lies in the band, and its size is rough", "VASP supplied the band edges' small steps from the k-mesh to the true extrema, and the spin–orbit shift", "in choosing the cells, any more or less N than a stoichiometric face has was priced at whichever end of the semiconductor's range of chemical potentials favours it least", "the search could add or remove outer atoms, so the element that meets the contact needn't be the one that usually ends this face"], "electron_barrier_eV": 2.57, "hole_barrier_eV": 3.04, "hse06_band_gap_eV": 5.61, "interface_energy_J_per_m2": 2.37, "interface_energy_with_no_reservoir_J_per_m2": 2.37, "values_are": "means over the cells", "cells_without_a_result": 0, "barrier_standard_error_eV": 0.22, "barrier_standard_error_is": "from these cells' scatter", "chemical_potentials_against_the_elements_eV": {"Al": -1.63, "N": -1.63, "V": -0.83, "Rh": -0.28}, "cells": [{"contact_face": "(111)", "contact_strains_percent": [0.8, 0.8], "area_angstrom2": 25.1, "formula": "Al27N27Rh21V7", "electron_barrier_eV": 2.36, "hole_barrier_eV": 3.25, "interface_energy_J_per_m2": 2.28, "rough_electron_barrier_at_the_opposite_face_eV": 3.31, "k_mesh": [6, 6, 1], "largest_force_eV_per_angstrom": 0.035, "relaxation_settled": true, "thickest_mixed_layer_angstrom": 0.0, "contact_atoms": 28, "contact_atoms_over_3.6_angstrom_from_the_semiconductors": 20, "structure_from_the_learned_potential": {"lattice_angstrom": [[4.659, 2.69, 0.0], [-4.659, 2.69, 0.0], [-1.54, 0.866, 37.892]], "species": ["V", "Rh", "Rh", "Rh", "V", "Rh", "Rh", "Rh", "Al", "Al", "Al", "N", "N", "N", "Al", "Al", "Al", "N", "N", "N", "Al", "Al", "Al", "N", "N", "N", "Al", "Al", "Al", "N", "N", "N", "Al", "Al", "Al", "N", "N", "N", "Al", "Al", "Al", "N", "N", "N", "Al", "Al", "Al", "N", "N", "N", "Al", "Al", "Al", "N", "N", "N", "Al", "Al", "Al", "N", "N", "N", "V", "Rh", "Rh", "Rh", "Rh", "Rh", "Rh", "V", "V", "Rh", "Rh", "Rh", "V", "Rh", "Rh", "Rh", "V", "Rh", "Rh", "Rh"], "cartesian_positions_angstrom": [[0.002, 3.625, -14.696], [-0.005, 0.884, -14.843], [2.287, 2.298, -14.841], [-2.293, 2.295, -14.841], [1.551, 0.921, -12.791], [3.841, 2.231, -12.671], [-0.715, 2.261, -12.67], [1.537, 3.677, -12.664], [-1.519, 2.691, -10.29], [1.534, 2.719, -10.294], [-0.012, 5.345, -10.293], [1.553, 0.897, -9.747], [3.107, 3.585, -9.666], [0.0, 3.584, -9.61], [1.553, 0.898, -7.78], [-1.553, 0.896, -7.751], [0.0, 3.586, -7.725], [0.007, 0.009, -7.177], [-1.564, 2.69, -7.177], [1.558, 2.68, -7.176], [-1.558, 2.69, -5.267], [0.003, 0.004, -5.267], [1.556, 2.685, -5.266], [1.553, 0.896, -4.678], [-1.553, 0.896, -4.684], [0.0, 3.586, -4.69], [1.553, 0.897, -2.781], [-1.553, 0.897, -2.781], [0.0, 3.586, -2.781], [-1.553, 2.69, -2.193], [0.0, 0.0, -2.193], [1.553, 2.69, -2.193], [-1.553, 2.69, -0.294], [0.0, 0.0, -0.294], [1.553, 2.69, -0.294], [1.553, 0.897, 0.294], [-1.553, 0.897, 0.294], [0.0, 3.586, 0.294], [1.553, 0.897, 2.193], [-1.553, 0.897, 2.193], [0.0, 3.586, 2.193], [-1.553, 2.69, 2.781], [0.0, 0.0, 2.781], [1.553, 2.69, 2.781], [-1.553, 2.69, 4.672], [0.001, -0.001, 4.672], [1.554, 2.69, 4.672], [1.551, 0.897, 5.282], [-1.551, 0.897, 5.282], [0.0, 3.584, 5.282], [0.0, 3.581, 7.165], [-1.548, 0.9, 7.165], [1.548, 0.899, 7.165], [-1.564, 2.697, 7.783], [-0.0, 5.366, 7.782], [1.565, 2.696, 7.782], [1.615, 2.721, 9.661], [-0.001, 5.311, 9.662], [-1.608, 2.724, 9.664], [0.01, 3.496, 10.254], [1.473, 0.933, 10.255], [-1.478, 0.944, 10.254], [0.012, 1.794, 11.763], [-2.459, 3.203, 12.283], [0.015, 4.33, 12.285], [2.46, 3.22, 12.283], [3.982, 3.085, 14.382], [-0.863, 3.077, 14.381], [1.552, 1.898, 14.379], [1.558, 4.482, 14.358], [-1.545, 4.479, 16.457], [-3.859, 3.154, 16.559], [-1.541, 1.768, 16.559], [0.758, 3.144, 16.558], [0.008, 1.793, 18.742], [2.332, 3.137, 18.72], [0.007, 4.486, 18.719], [-2.321, 3.135, 18.721], [-3.097, 1.789, 20.804], [-0.786, 3.127, 20.885], [1.56, 1.813, 20.886], [-0.751, 0.438, 20.886]]}, "structure_relaxed_in_r2scan": {"lattice_angstrom": [[4.659, 2.69, 0.0], [-4.659, 2.69, 0.0], [-1.544, 0.882, 37.913]], "species": ["V", "Rh", "Rh", "Rh", "V", "Rh", "Rh", "Rh", "Al", "Al", "Al", "N", "N", "N", "Al", "Al", "Al", "N", "N", "N", "Al", "Al", "Al", "N", "N", "N", "Al", "Al", "Al", "N", "N", "N", "Al", "Al", "Al", "N", "N", "N", "Al", "Al", "Al", "N", "N", "N", "Al", "Al", "Al", "N", "N", "N", "Al", "Al", "Al", "N", "N", "N", "Al", "Al", "Al", "N", "N", "N", "V", "Rh", "Rh", "Rh", "Rh", "Rh", "Rh", "V", "V", "Rh", "Rh", "Rh", "V", "Rh", "Rh", "Rh", "V", "Rh", "Rh", "Rh"], "cartesian_positions_angstrom": [[-0.018, 3.606, -14.671], [-0.011, 0.887, -14.862], [2.289, 2.277, -14.86], [-2.316, 2.267, -14.864], [1.556, 0.915, -12.84], [3.834, 2.229, -12.683], [-0.753, 2.248, -12.687], [1.521, 3.65, -12.686], [-1.523, 2.696, -10.295], [1.533, 2.713, -10.298], [-0.008, 5.349, -10.298], [1.553, 0.898, -9.724], [3.106, 3.586, -9.667], [0.0, 3.586, -9.609], [1.553, 0.898, -7.789], [-1.552, 0.897, -7.767], [0.001, 3.587, -7.739], [0.005, 0.009, -7.169], [-1.563, 2.69, -7.17], [1.559, 2.682, -7.169], [-1.558, 2.69, -5.272], [0.003, 0.005, -5.272], [1.556, 2.686, -5.272], [1.553, 0.897, -4.673], [-1.553, 0.897, -4.678], [0.0, 3.587, -4.683], [1.553, 0.897, -2.781], [-1.553, 0.897, -2.781], [0.0, 3.586, -2.781], [-1.553, 2.69, -2.193], [0.0, 0.0, -2.193], [1.553, 2.69, -2.193], [-1.553, 2.69, -0.294], [0.0, 0.0, -0.294], [1.553, 2.69, -0.294], [1.553, 0.897, 0.294], [-1.553, 0.897, 0.294], [0.0, 3.586, 0.294], [1.553, 0.897, 2.193], [-1.553, 0.897, 2.193], [0.0, 3.586, 2.193], [-1.553, 2.69, 2.781], [0.0, 0.0, 2.781], [1.553, 2.69, 2.781], [-1.553, 2.69, 4.678], [0.0, -0.001, 4.678], [1.554, 2.69, 4.678], [1.552, 0.897, 5.273], [-1.551, 0.897, 5.273], [0.001, 3.584, 5.273], [0.001, 3.581, 7.17], [-1.548, 0.898, 7.17], [1.55, 0.897, 7.17], [-1.559, 2.694, 7.764], [0.0, 5.37, 7.764], [1.562, 2.692, 7.763], [1.612, 2.718, 9.66], [-0.002, 5.315, 9.663], [-1.605, 2.723, 9.662], [0.009, 3.511, 10.233], [1.488, 0.927, 10.231], [-1.491, 0.938, 10.23], [0.011, 1.799, 11.783], [-2.497, 3.214, 12.29], [0.016, 4.293, 12.29], [2.492, 3.244, 12.285], [3.959, 3.093, 14.396], [-0.86, 3.108, 14.406], [1.557, 1.888, 14.392], [1.554, 4.485, 14.32], [-1.555, 4.486, 16.465], [-3.862, 3.162, 16.564], [-1.549, 1.77, 16.566], [0.752, 3.146, 16.564], [-0.0, 1.796, 18.74], [2.32, 3.142, 18.733], [0.002, 4.493, 18.727], [-2.325, 3.137, 18.732], [-3.093, 1.799, 20.813], [-0.788, 3.142, 20.893], [1.549, 1.802, 20.894], [-0.778, 0.442, 20.895]]}}, {"contact_face": "(100)", "contact_strains_percent": [0.8, -3.0], "area_angstrom2": 41.8, "formula": "Al45N45Rh36V12", "electron_barrier_eV": 2.79, "hole_barrier_eV": 2.82, "interface_energy_J_per_m2": 2.46, "rough_electron_barrier_at_the_opposite_face_eV": 3.01, "k_mesh": [6, 4, 1], "largest_force_eV_per_angstrom": 0.045, "relaxation_settled": true, "thickest_mixed_layer_angstrom": 0.0, "contact_atoms": 48, "contact_atoms_over_3.6_angstrom_from_the_semiconductors": 36, "structure_from_the_learned_potential": {"lattice_angstrom": [[4.659, 2.69, 0.0], [-6.212, 5.38, 0.0], [0.788, -2.239, 38.147]], "species": ["Rh", "Rh", "Rh", "V", "V", "V", "Rh", "Rh", "Rh", "Rh", "Rh", "Rh", "Al", "Al", "Al", "Al", "Al", "N", "N", "N", "N", "N", "Al", "Al", "Al", "Al", "Al", "N", "N", "N", "N", "N", "Al", "Al", "Al", "Al", "Al", "N", "N", "N", "N", "N", "Al", "Al", "Al", "Al", "Al", "N", "N", "N", "N", "N", "Al", "Al", "Al", "Al", "Al", "N", "N", "N", "N", "N", "Al", "Al", "Al", "Al", "Al", "N", "N", "N", "N", "N", "Al", "Al", "Al", "Al", "Al", "N", "N", "N", "N", "N", "Al", "Al", "Al", "Al", "Al", "N", "N", "N", "N", "N", "Al", "Al", "Al", "Al", "Al", "N", "N", "N", "N", "N", "V", "Rh", "V", "V", "Rh", "Rh", "Rh", "Rh", "Rh", "Rh", "Rh", "Rh", "V", "V", "V", "Rh", "Rh", "Rh", "Rh", "Rh", "Rh", "Rh", "Rh", "Rh", "V", "V", "V", "Rh", "Rh", "Rh", "Rh", "Rh", "Rh", "Rh", "Rh", "Rh"], "cartesian_positions_angstrom": [[0.22, 4.047, -14.604], [3.866, 3.125, -14.59], [-3.389, 4.888, -14.511], [1.535, 1.756, -14.536], [-2.1, 2.619, -14.516], [-1.13, 6.229, -14.373], [0.717, 5.699, -12.693], [-5.288, 5.362, -12.687], [-3.006, 6.762, -12.653], [-1.596, 4.29, -12.639], [0.615, 2.68, -12.51], [2.928, 4.104, -12.407], [-3.123, 5.363, -10.366], [4.65, 2.692, -10.3], [-0.015, 5.36, -10.277], [-1.539, 2.734, -10.272], [1.593, 2.68, -10.229], [-1.57, 6.265, -9.704], [-3.119, 3.592, -9.682], [-4.653, 6.258, -9.668], [3.122, 3.607, -9.662], [0.02, 3.582, -9.648], [-1.562, 6.273, -7.771], [-3.111, 3.593, -7.757], [-4.655, 6.266, -7.75], [3.111, 3.593, -7.741], [0.002, 3.587, -7.735], [-0.004, 5.384, -7.183], [-1.553, 8.064, -7.181], [1.558, 2.686, -7.179], [-1.558, 2.694, -7.176], [-3.104, 5.379, -7.173], [-3.104, 5.379, -5.266], [-1.555, 2.691, -5.265], [-0.001, 5.383, -5.27], [0.001, -0.003, -5.268], [1.555, 2.688, -5.266], [1.553, 0.895, -4.685], [-3.108, 3.586, -4.683], [-1.553, 6.276, -4.682], [3.107, 3.586, -4.686], [0.0, 3.587, -4.688], [1.553, 0.897, -2.781], [-3.106, 3.586, -2.781], [-1.553, 6.276, -2.781], [3.106, 3.586, -2.781], [0.0, 3.586, -2.781], [-3.106, 5.38, -2.193], [-1.553, 2.69, -2.193], [0.0, 5.38, -2.193], [0.0, 0.0, -2.193], [1.553, 2.69, -2.193], [-3.106, 5.38, -0.294], [-1.553, 2.69, -0.294], [0.0, 5.38, -0.294], [0.0, 0.0, -0.294], [1.553, 2.69, -0.294], [1.553, 0.897, 0.294], [-3.106, 3.586, 0.294], [-1.553, 6.276, 0.294], [3.106, 3.586, 0.294], [0.0, 3.586, 0.294], [1.553, 0.897, 2.193], [-3.106, 3.586, 2.193], [-1.553, 6.276, 2.193], [3.106, 3.586, 2.193], [0.0, 3.586, 2.193], [-3.106, 5.38, 2.781], [-1.553, 2.69, 2.781], [0.0, 5.38, 2.781], [0.0, 0.0, 2.781], [1.553, 2.69, 2.781], [-3.104, 5.38, 4.672], [-1.55, 2.687, 4.672], [0.002, 5.375, 4.677], [-0.002, 0.003, 4.677], [1.553, 2.693, 4.673], [1.553, 0.903, 5.269], [-3.1, 3.582, 5.269], [-1.55, 6.277, 5.271], [3.099, 3.589, 5.294], [-0.001, 3.578, 5.294], [1.55, 0.907, 7.15], [-3.098, 3.578, 7.149], [-1.542, 6.283, 7.157], [3.095, 3.591, 7.191], [-0.002, 3.575, 7.191], [-3.112, 5.375, 7.731], [0.005, 0.016, 7.752], [0.016, 5.376, 7.752], [-1.565, 2.692, 7.83], [1.549, 2.678, 7.83], [-3.063, 5.402, 9.586], [0.008, 5.405, 9.631], [-6.182, 5.37, 9.631], [1.558, 2.671, 9.734], [-1.564, 2.7, 9.734], [-1.543, 6.278, 10.077], [-0.011, 3.632, 10.272], [3.143, 3.549, 10.273], [-4.62, 6.195, 10.305], [-3.155, 3.655, 10.308], [-4.032, 4.832, 12.077], [-1.532, 6.292, 12.146], [3.304, 3.184, 12.207], [-0.238, 3.944, 12.209], [-2.623, 2.754, 12.201], [1.086, 1.718, 12.204], [-0.786, 2.227, 14.016], [1.543, 3.572, 14.017], [-2.094, 4.476, 14.064], [-3.375, 6.694, 14.073], [0.222, 5.806, 14.104], [-5.724, 5.347, 14.111], [3.351, 3.098, 16.021], [-3.903, 4.912, 16.017], [-0.289, 4.024, 16.019], [1.008, 1.792, 15.969], [-1.588, 6.245, 15.975], [-2.596, 2.659, 15.967], [-5.715, 5.359, 17.873], [-2.092, 4.459, 17.878], [1.534, 3.567, 17.878], [-0.796, 2.221, 17.88], [-3.387, 6.705, 17.878], [0.239, 5.805, 17.872], [3.339, 3.128, 19.828], [-3.898, 4.898, 19.833], [-0.277, 4.008, 19.808], [1.014, 1.771, 19.782], [-1.571, 6.249, 19.783], [-2.61, 2.674, 19.787], [-5.719, 5.36, 21.675], [-2.083, 4.459, 21.69], [1.542, 3.572, 21.674], [-0.796, 2.226, 21.675], [-3.387, 6.699, 21.679], [0.25, 5.806, 21.692]]}, "structure_relaxed_in_r2scan": {"lattice_angstrom": [[4.659, 2.69, 0.0], [-6.212, 5.38, 0.0], [0.813, -2.191, 38.175]], "species": ["Rh", "Rh", "Rh", "V", "V", "V", "Rh", "Rh", "Rh", "Rh", "Rh", "Rh", "Al", "Al", "Al", "Al", "Al", "N", "N", "N", "N", "N", "Al", "Al", "Al", "Al", "Al", "N", "N", "N", "N", "N", "Al", "Al", "Al", "Al", "Al", "N", "N", "N", "N", "N", "Al", "Al", "Al", "Al", "Al", "N", "N", "N", "N", "N", "Al", "Al", "Al", "Al", "Al", "N", "N", "N", "N", "N", "Al", "Al", "Al", "Al", "Al", "N", "N", "N", "N", "N", "Al", "Al", "Al", "Al", "Al", "N", "N", "N", "N", "N", "Al", "Al", "Al", "Al", "Al", "N", "N", "N", "N", "N", "Al", "Al", "Al", "Al", "Al", "N", "N", "N", "N", "N", "V", "Rh", "V", "V", "Rh", "Rh", "Rh", "Rh", "Rh", "Rh", "Rh", "Rh", "V", "V", "V", "Rh", "Rh", "Rh", "Rh", "Rh", "Rh", "Rh", "Rh", "Rh", "V", "V", "V", "Rh", "Rh", "Rh", "Rh", "Rh", "Rh", "Rh", "Rh", "Rh"], "cartesian_positions_angstrom": [[0.182, 3.975, -14.619], [3.807, 3.054, -14.609], [-3.424, 4.831, -14.519], [1.497, 1.689, -14.546], [-2.162, 2.541, -14.54], [-1.174, 6.159, -14.398], [0.658, 5.66, -12.718], [-5.33, 5.313, -12.716], [-3.01, 6.684, -12.69], [-1.615, 4.247, -12.684], [0.621, 2.648, -12.504], [2.94, 4.038, -12.394], [-3.121, 5.368, -10.37], [4.669, 2.686, -10.318], [-0.008, 5.37, -10.297], [-1.545, 2.752, -10.283], [1.584, 2.676, -10.208], [-1.566, 6.267, -9.687], [-3.114, 3.597, -9.662], [-4.649, 6.263, -9.648], [3.124, 3.609, -9.683], [0.018, 3.59, -9.64], [-1.56, 6.275, -7.781], [-3.109, 3.596, -7.765], [-4.651, 6.267, -7.756], [3.115, 3.598, -7.762], [0.003, 3.592, -7.745], [-0.003, 5.387, -7.172], [-1.554, 8.069, -7.176], [1.562, 2.692, -7.177], [-1.554, 2.694, -7.17], [-3.101, 5.381, -7.161], [-3.102, 5.382, -5.268], [-1.554, 2.692, -5.269], [-0.001, 5.385, -5.272], [0.0, -0.0, -5.273], [1.557, 2.691, -5.272], [1.553, 0.898, -4.682], [-3.105, 3.588, -4.678], [-1.552, 6.279, -4.677], [3.108, 3.588, -4.681], [0.002, 3.589, -4.684], [1.553, 0.897, -2.781], [-3.106, 3.586, -2.781], [-1.553, 6.276, -2.781], [3.106, 3.586, -2.781], [0.0, 3.586, -2.781], [-3.106, 5.38, -2.193], [-1.553, 2.69, -2.193], [0.0, 5.38, -2.193], [0.0, 0.0, -2.193], [1.553, 2.69, -2.193], [-3.106, 5.38, -0.294], [-1.553, 2.69, -0.294], [0.0, 5.38, -0.294], [0.0, 0.0, -0.294], [1.553, 2.69, -0.294], [1.553, 0.897, 0.294], [-3.106, 3.586, 0.294], [-1.553, 6.276, 0.294], [3.106, 3.586, 0.294], [0.0, 3.586, 0.294], [1.553, 0.897, 2.193], [-3.106, 3.586, 2.193], [-1.553, 6.276, 2.193], [3.106, 3.586, 2.193], [0.0, 3.586, 2.193], [-3.106, 5.38, 2.781], [-1.553, 2.69, 2.781], [0.0, 5.38, 2.781], [0.0, 0.0, 2.781], [1.553, 2.69, 2.781], [-3.103, 5.382, 4.68], [-1.55, 2.689, 4.677], [0.002, 5.377, 4.683], [-0.002, 0.004, 4.683], [1.553, 2.695, 4.678], [1.554, 0.905, 5.262], [-3.099, 3.585, 5.262], [-1.548, 6.28, 5.266], [3.101, 3.591, 5.281], [-0.0, 3.582, 5.282], [1.552, 0.909, 7.155], [-3.097, 3.582, 7.155], [-1.543, 6.284, 7.165], [3.1, 3.594, 7.187], [0.002, 3.581, 7.189], [-3.112, 5.378, 7.719], [0.005, 0.017, 7.736], [0.016, 5.379, 7.739], [-1.557, 2.694, 7.803], [1.554, 2.687, 7.801], [-3.067, 5.406, 9.596], [0.012, 5.415, 9.638], [-6.177, 5.377, 9.635], [1.563, 2.672, 9.722], [-1.561, 2.708, 9.723], [-1.54, 6.287, 10.07], [-0.004, 3.637, 10.25], [3.142, 3.556, 10.256], [-4.626, 6.222, 10.265], [-3.138, 3.648, 10.275], [-3.982, 4.836, 12.126], [-1.586, 6.265, 12.157], [3.287, 3.21, 12.194], [-0.229, 3.882, 12.186], [-2.631, 2.724, 12.212], [1.055, 1.688, 12.222], [-0.796, 2.213, 14.042], [1.531, 3.556, 14.039], [-2.111, 4.454, 14.088], [-3.387, 6.685, 14.097], [0.209, 5.791, 14.083], [-5.728, 5.329, 14.117], [3.327, 3.08, 16.021], [-3.912, 4.898, 15.995], [-0.305, 3.997, 16.027], [1.004, 1.76, 15.99], [-1.593, 6.228, 15.992], [-2.626, 2.646, 15.984], [-5.73, 5.341, 17.886], [-2.105, 4.441, 17.891], [1.52, 3.55, 17.89], [-0.81, 2.206, 17.881], [-3.399, 6.686, 17.89], [0.224, 5.785, 17.882], [3.33, 3.107, 19.843], [-3.926, 4.876, 19.848], [-0.296, 3.992, 19.81], [0.994, 1.758, 19.786], [-1.58, 6.232, 19.792], [-2.62, 2.656, 19.793], [-5.733, 5.341, 21.673], [-2.112, 4.439, 21.698], [1.531, 3.558, 21.688], [-0.811, 2.206, 21.703], [-3.407, 6.685, 21.68], [0.234, 5.788, 21.719]]}}], "run_times": ["structure search with the learned potential PET-MAD, 2 runs (82 to 138 atoms): 543 to 908 s each on 16 vCPUs (AMD EPYC).", "r²SCAN relaxation in our DFT code, 2 runs (82 to 138 atoms): 150 to 246 s each on 16 vCPUs (AMD EPYC).", "r²SCAN single point in our DFT code (82 atoms): 255 s on 16 vCPUs (AMD EPYC).", "r²SCAN single point in our DFT code (138 atoms): 141 s on 16 vCPUs (AMD EPYC)."]}